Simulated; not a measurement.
{"formula": "V4Cr2Mn3", "space_group": "P-3m1", "property": "Bader charges", "method": {"name": "r²SCAN, with Bader's analysis of the density", "program": "our DFT code", "known_error": "In our tests on over 100 crystals, our DFT code's and VASP's mean charges of an element differed by 0.01 e in the median, and by about 0.3 e at most, in perchlorates, where our DFT code's match a calculation with all the electrons."}, "notes": ["Sites are numbered by element in the order of the structure's list, and are given only where an element's atoms differ by 0.05 e or more.", "A Bader charge is not an oxidation state: in a salt it's usually smaller, and in an alloy it also counts how the atoms share the space.", "Our own script averages the atoms' charges, and gives any maximum of the density on a bond between two like atoms of a non-metal or metalloid to those atoms.", "Electrons between the atoms, as in an electride, count as an atom's unless the density has a maximum there.", "The remaining notes are on the crystal's structure and ground state.", "r²SCAN puts the magnetic metals Cr, Fe and Co too low in energy beside many of their compounds, so one that has been made can seem unstable, most of all where that element is among its competing phases.", "r²SCAN can give a metal moments that are too large, or that the real one lacks, and can choose the wrong order.", "r²SCAN's large moments on V made several metals' volumes over 5% too large in our tests."], "values": {"mean_charges_e": {"V": 0.53, "Cr": -0.2, "Mn": -0.58}, "charges_of_unlike_sites_e": {"Mn1": -0.75, "Mn2": -0.49}, "mean_basin_volumes_Å3": {"V": 11.4, "Cr": 13.5, "Mn": 14.6}}, "structure": {"cell": {"a": 4.193, "c": 7.646}, "sites": [["V", "2c", 0, 0, 0.3343], ["V", "2d", "1/3", "2/3", 0.1104], ["Cr", "2d", "1/3", "2/3", 0.7771], ["Mn", "1a", 0, 0, 0], ["Mn", "2d", "1/3", "2/3", 0.4398]], "relaxed_in": "r²SCAN", "starting_structure": "a calculated one from the Alexandria database"}, "ground_state": {"method": "r²SCAN", "program": "our DFT code", "energy_above_hull_meV_per_atom": 42, "magnetic_order": "antiferromagnetic"}, "run_times": {"this_property": ["Our DFT code, r²SCAN single point with Bader charges (18 atoms, 576 k-points, spin-polarised): 30 s on 16 vCPUs (AMD EPYC)."]}}